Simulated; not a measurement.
{"subject": "A step of wet etching: the B–O bond of [B(OH)₃–OSiH₃]⁻, attacked in water by water, with 3 further water molecules", "context": "The cluster is a free molecule that stands for one site of borosilicate glass, with no lattice to hold it. The etchant is met in rinses and every aqueous bath. Clusters and etchants are crossed systematically, so this needn't be a workable etch, and one step's rate isn't a film's etch rate.", "cluster_smiles": "O[B-:1](O)(O)[O:2][SiH3]", "etchant_smiles": "[OH2:3]", "numbered_atoms": "1 is the centre, 2 leaves it, and 3 or an atom like it attacks. Protons on N, O, S and halogens are free to move, so the names are of the starting forms.", "total_charge": -1, "method": {"search": "A learned potential (OrbMol-v2), with a correction for the solvent that we fitted to DFT, searched at random for the complexes, intermediates and saddles, with protons passing directly or by way of the other molecules. It kept only paths on which the named etchant breaks the named bond, though a water may bind the centre too, and which leave the cluster's other bonds whole. So an attack by another of the molecules, on another bond or on a capping group may be faster. Most of that search ran on a quicker network that we taught to copy the potential, which then refined the lowest. All structures are closed shells, so no path by way of radicals, or of the solid's own electrons and holes, was searched.", "structures_and_vibrations": "B3LYP-D4 in PySCF, in a C-PCM continuum of water with SMD's radii (but at least 2 Å for metals), then converged the lowest candidates, followed each saddle downhill to both its ends by relaxations in short steps, and gave the vibrations, by differences of its forces. Its basis is def2-SVP on H to F, and def2-TZVP on heavier atoms without the main groups' f functions, with diffuse functions on N, chalcogens and halogens. Every structure, vibration and energy here is from DFT or beyond. ", "energies": "Final energies are single points by PySCF, in the def2-TZVPD basis with density fitting, in SMD's continuum of water at 25 °C, with SMD18's radii for Br and I and at least 2 Å for each metal. Elements past Kr have def2's scalar-relativistic core potentials, and there is no other relativity, no spin–orbit coupling and no counterpoise correction. The second continuum is C-PCM, with 1.2 times the van der Waals radii (1.32 Å for H, and at least 2.4 Å for metals) and no surface tensions. The values in a vacuum are on the same structures. There most ions with two or more negative charges don't bind their last electrons, which only the basis holds in. CCSD(T) is a composite estimate of its basis limit in a vacuum, with ωB97M-V's solvation energy added: Hartree–Fock in quadruple zeta, MP2's correlation extrapolated from triple and quadruple zeta (both by PySCF), and Psi4's DLPNO-CCSD(T) less its local MP2 in triple zeta, with its normal cut-offs, but for a tight one on pairs and looser ones on triples. The bases are jun-cc-pV(n+d)Z for H, B to F and Al to Cl, cc-pwCVnZ for the d block, and aug-cc-pwCVnZ less its highest diffuse shell for the heavier p block, with core potentials from Cu on. The d block's outer cores and the heavier p block's d shells are correlated, and other cores are frozen. On 14 small reactions of ours, the local approximation was 0.014 eV (0.6% of their mean size) from canonical CCSD(T) on average, and at most 0.04 eV (3%), and bound every complex a little too weakly.", "charges_and_bond_orders": "Charges, Wiberg's bond orders (both in intrinsic atomic orbitals) and frontier levels are ωB97M-V's in SMD. Atoms are numbered by their lines in that point's own structure, and angles are in degrees.", "free_energies": "A free energy adds to each method's energy the zero-point and thermal terms of a rigid rotor and harmonic oscillator, with Grimme's free-rotor entropy for soft modes, at 1 mol/L. Each state is the lowest arrangement that was found for it, with no symmetry number or entropy of conformers, so values are for one bond. Changes of conformer and of hydrogen bonds, the moves of protons away from an intermediate's centre or within the reactants' and products' complexes, and a metal's uptake of water are all taken to be fast.", "barriers_and_rates": "The barrier is the largest rise in free energy along the path, from the separate reactants, their complex, or any intermediate that is reached before that rise's top. B3LYP-D4, with estimated thermal terms, judges which minima off the path are so reached. But where such a minimum seemed deep enough to raise the barrier, and its way in lay within about 30 kJ/mol of that top, ωB97M-V at 25 °C settles it for all methods. Every method's barrier is along the path that is lowest by ωB97M-V, which needn't be its own lowest. Rates are Eyring's, with no tunnelling or recrossing. The continuum is that of pure water at 25 °C at every temperature, which is a rough stand-in for a hot or concentrated bath, and its own entropy is counted in the energy. Bringing molecules together costs a gas's entropy here, so a barrier from the separate reactants probably grows too fast with temperature, by roughly 15 kJ/mol in 100 K, and these rates give no reliable activation energy."}, "known_errors": "These calculations missed their check against measurements, in every method. On 31 measured rates of molecules in water, ωB97M-V's barriers are 13 kJ/mol (17%) off on average, which is over a hundredfold in rate. It orders 49 of 53 clearly different pairs of molecules' rates rightly, but its differences are about as far off as the measured ones are large. Against 19 etch rates of Si, Ge and their compounds, each taken as one site's barrier, it's 27 kJ/mol (30%) off, and orders only 16 of 21 clear pairs rightly, so it doesn't predict selectivities. Its 22 activation energies are 30 kJ/mol (51%) too low on average. No molecule tested an oxidation, fluoride's attack on Si, or any bond of Si or Ge but Si–O, and nothing tested HfO₂, ZrO₂, a low-k film or any III–V compound but AlN. For four reactions of fluoroborates, ωB97M-V's barriers are 16 kJ/mol (17%) off on average. In our own tests, three new searches in place of the one, with an earlier and less thorough way of following them up, moved 102 barriers by 4 kJ/mol (6%) on average, 13 of them by over 10, and by at most 26. Converging and vibrating the structures again in a triple-zeta basis on every atom moved 21 smaller cases' barriers by 1.2 kJ/mol (1.4%) on average, and by at most 4. The forces leave out the grid's response. Adding it, on a finer grid, moved 34 structures' free energies by 0.3 kJ/mol on average (0.4% of a typical barrier), and by at most 3.", "separate_reactants": {"about": "The zero of every level is the cluster alone at 1 mol/L, and the etchant together with its waters at 13.8 mol/L, which is pure water's 55.3 shared among such clusters, each in the continuum.", "cluster": {"centre": "B2", "centre's_charge": 0.88, "centre's_neighbours": [{"atoms": "B2–O5", "group": "O(Si), which leaves", "length_ang": 1.493, "bond_order": 0.72, "charge": -0.94, "hydrogen_bonds_accepted": 0}, {"atoms": "B2–O1", "group": "OH", "length_ang": 1.477, "bond_order": 0.78, "charge": -0.85, "hydrogen_bonds_accepted": 0, "angle_from_the_leaving_atom": 109}, {"atoms": "B2–O3", "group": "OH", "length_ang": 1.475, "bond_order": 0.77, "charge": -0.84, "hydrogen_bonds_accepted": 0, "angle_from_the_leaving_atom": 107}, {"atoms": "B2–O4", "group": "OH", "length_ang": 1.473, "bond_order": 0.78, "charge": -0.85, "hydrogen_bonds_accepted": 0, "angle_from_the_leaving_atom": 112}], "highest_filled_eV": -9.996, "lowest_empty_eV": 0.833}, "etchant_with_its_waters": {"molecules": "4 H₂O", "highest_filled_eV": -11.552}}, "mechanism": "dissociative: the bond breaks before the new group binds", "lowest_path_found": [{"point": "the reactants' complex", "molecules": "BSiH₆O₄⁻ + 4 H₂O", "free_energy_at_25_C_kJ_per_mol": {"ωB97M-V": 4.2, "PBE0-D3(BJ)": 0.9, "r²SCAN-D4": -3.0, "LC-ωPBE-D3(BJ)": 7.1, "CCSD(T)": 6.5, "ωB97M-V in C-PCM": -7.2}, "energy_without_thermal_terms_by_ωB97M-V_kJ_per_mol": -47.7, "centre": "B2", "centre's_charge": 0.87, "centre's_neighbours": [{"atoms": "B2–O5", "group": "O(Si), which leaves", "length_ang": 1.499, "bond_order": 0.71, "charge": -0.91, "hydrogen_bonds_accepted": 1}, {"atoms": "B2–O1", "group": "OH", "length_ang": 1.478, "bond_order": 0.77, "charge": -0.78, "hydrogen_bonds_accepted": 1, "angle_from_the_leaving_atom": 111}, {"atoms": "B2–O3", "group": "OH", "length_ang": 1.469, "bond_order": 0.81, "charge": -0.82, "hydrogen_bonds_accepted": 0, "angle_from_the_leaving_atom": 106}, {"atoms": "B2–O4", "group": "OH", "length_ang": 1.473, "bond_order": 0.78, "charge": -0.78, "hydrogen_bonds_accepted": 1, "angle_from_the_leaving_atom": 109}]}, {"point": "saddle 1", "what": "Between the two ends of its descents, B2–O5 breaks.", "unstable_mode_per_cm": "261i", "that_mode_mostly_changes": ["B2–O5"], "free_energy_at_25_C_kJ_per_mol": {"ωB97M-V": 39.4, "PBE0-D3(BJ)": 35.2, "r²SCAN-D4": 27.6, "LC-ωPBE-D3(BJ)": 44.8, "CCSD(T)": 44.4, "ωB97M-V in C-PCM": 30.3}, "energy_without_thermal_terms_by_ωB97M-V_kJ_per_mol": -6.2, "centre": "B2", "centre's_charge": 0.89, "centre's_neighbours": [{"atoms": "B2–O5", "group": "O(Si), which leaves", "length_ang": 2.043, "bond_order": 0.27, "charge": -0.98, "hydrogen_bonds_accepted": 2}, {"atoms": "B2–O1", "group": "OH", "length_ang": 1.396, "bond_order": 0.93, "charge": -0.8, "hydrogen_bonds_accepted": 0, "angle_from_the_leaving_atom": 100}, {"atoms": "B2–O3", "group": "OH", "length_ang": 1.399, "bond_order": 0.93, "charge": -0.8, "hydrogen_bonds_accepted": 0, "angle_from_the_leaving_atom": 100}, {"atoms": "B2–O4", "group": "OH", "length_ang": 1.41, "bond_order": 0.91, "charge": -0.78, "hydrogen_bonds_accepted": 0, "angle_from_the_leaving_atom": 100}]}, {"point": "intermediate 1", "what": "an intermediate with the bond broken and nothing in its place", "molecules": "BH₃O₃ + SiH₃O⁻ + 4 H₂O", "free_energy_at_25_C_kJ_per_mol": {"ωB97M-V": 9.0, "PBE0-D3(BJ)": -4.9, "r²SCAN-D4": -7.9, "LC-ωPBE-D3(BJ)": 11.7, "CCSD(T)": 8.9, "ωB97M-V in C-PCM": -5.4}, "energy_without_thermal_terms_by_ωB97M-V_kJ_per_mol": -37.0, "centre": "B2", "centre's_charge": 0.96, "centre's_neighbours": [{"atoms": "B2–O5", "group": "O(Si), which leaves", "length_ang": 3.498, "bond_order": 0, "charge": -1.03, "hydrogen_bonds_accepted": 3}, {"atoms": "B2–O1", "group": "OH", "length_ang": 1.367, "bond_order": 1.01, "charge": -0.77, "hydrogen_bonds_accepted": 1, "angle_from_the_leaving_atom": 39}, {"atoms": "B2–O3", "group": "OH", "length_ang": 1.367, "bond_order": 1.02, "charge": -0.79, "hydrogen_bonds_accepted": 0, "angle_from_the_leaving_atom": 87}, {"atoms": "B2–O4", "group": "OH", "length_ang": 1.385, "bond_order": 0.97, "charge": -0.76, "hydrogen_bonds_accepted": 0, "angle_from_the_leaving_atom": 155}]}, {"point": "saddle 2", "what": "Between the two ends of its descents, B2–O9 forms.", "unstable_mode_per_cm": "207i", "that_mode_mostly_changes": ["B2–O9"], "free_energy_at_25_C_kJ_per_mol": {"ωB97M-V": 41.7, "PBE0-D3(BJ)": 33.2, "r²SCAN-D4": 26.9, "LC-ωPBE-D3(BJ)": 46.1, "CCSD(T)": 45.2, "ωB97M-V in C-PCM": 31.8}, "energy_without_thermal_terms_by_ωB97M-V_kJ_per_mol": -5.5, "centre": "B2", "centre's_charge": 0.91, "centre's_neighbours": [{"atoms": "B2–O5", "group": "O(Si), which leaves", "length_ang": 3.761, "bond_order": 0, "charge": -1.03, "hydrogen_bonds_accepted": 3}, {"atoms": "B2–O1", "group": "OH", "length_ang": 1.409, "bond_order": 0.91, "charge": -0.81, "hydrogen_bonds_accepted": 0, "angle_from_the_leaving_atom": 92}, {"atoms": "B2–O3", "group": "OH", "length_ang": 1.409, "bond_order": 0.91, "charge": -0.82, "hydrogen_bonds_accepted": 0, "angle_from_the_leaving_atom": 75}, {"atoms": "B2–O4", "group": "OH", "length_ang": 1.417, "bond_order": 0.89, "charge": -0.8, "hydrogen_bonds_accepted": 0, "angle_from_the_leaving_atom": 139}, {"atoms": "B2–O9", "group": "OH₂", "length_ang": 1.879, "bond_order": 0.34, "charge": -0.7, "hydrogen_bonds_accepted": 0, "angle_from_the_leaving_atom": 38}]}, {"point": "the products' complex", "molecules": "BH₄O₄⁻ + SiH₄O + 3 H₂O", "free_energy_at_25_C_kJ_per_mol": {"ωB97M-V": 16.0, "PBE0-D3(BJ)": 10.2, "r²SCAN-D4": 9.3, "LC-ωPBE-D3(BJ)": 16.0, "CCSD(T)": 17.5, "ωB97M-V in C-PCM": 7.1}, "energy_without_thermal_terms_by_ωB97M-V_kJ_per_mol": -30.1, "centre": "B2", "centre's_charge": 0.9, "centre's_neighbours": [{"atoms": "B2–O5", "group": "OH(Si), which leaves", "length_ang": 3.624, "bond_order": 0, "charge": -0.92, "hydrogen_bonds_accepted": 1}, {"atoms": "B2–O1", "group": "OH", "length_ang": 1.469, "bond_order": 0.77, "charge": -0.78, "hydrogen_bonds_accepted": 1}, {"atoms": "B2–O3", "group": "OH", "length_ang": 1.49, "bond_order": 0.73, "charge": -0.77, "hydrogen_bonds_accepted": 1}, {"atoms": "B2–O4", "group": "OH", "length_ang": 1.473, "bond_order": 0.8, "charge": -0.84, "hydrogen_bonds_accepted": 0}, {"atoms": "B2–O9", "group": "OH", "length_ang": 1.48, "bond_order": 0.76, "charge": -0.79, "hydrogen_bonds_accepted": 1}]}], "barrier": {"at_25_C_kJ_per_mol": {"ωB97M-V": 41.7, "PBE0-D3(BJ)": 38.1, "r²SCAN-D4": 34.8, "LC-ωPBE-D3(BJ)": 46.1, "CCSD(T)": 45.2, "ωB97M-V in C-PCM": 39.0}, "range_over_the_methods_kJ_per_mol": 11.3, "that_range_as_percent_of_ωB97M-V's_barrier": 27, "by_ωB97M-V_it_runs": "from the separate reactants to saddle 2", "its_parts_by_ωB97M-V_kJ_per_mol": {"energy_in_a_vacuum": -63.3, "the_continuum": 57.8, "zero_point_energy": 5.6, "thermal_enthalpy": -1.5, "minus_T_times_entropy": 43.1}, "the_same_rise_by_the_structures'_B3LYP-D4_kJ_per_mol": 32.1}, "rates": [{"celsius": 25, "barrier_by_ωB97M-V_kJ_per_mol": 41.7, "log10_of_the_rate_per_second_in_pure_water": {"ωB97M-V": 5.5, "PBE0-D3(BJ)": 6.1, "r²SCAN-D4": 6.7, "LC-ωPBE-D3(BJ)": 4.7, "CCSD(T)": 4.9, "ωB97M-V in C-PCM": 6.0}}, {"celsius": 80, "barrier_by_ωB97M-V_kJ_per_mol": 50.5, "log10_of_the_rate_per_second_in_pure_water": {"ωB97M-V": 5.4, "PBE0-D3(BJ)": 6.4, "r²SCAN-D4": 7.5, "LC-ωPBE-D3(BJ)": 4.7, "CCSD(T)": 4.9, "ωB97M-V in C-PCM": 6.9}}, {"celsius": 160, "barrier_by_ωB97M-V_kJ_per_mol": 63.6, "log10_of_the_rate_per_second_in_pure_water": {"ωB97M-V": 5.3, "PBE0-D3(BJ)": 6.2, "r²SCAN-D4": 7.1, "LC-ωPBE-D3(BJ)": 4.8, "CCSD(T)": 4.9, "ωB97M-V in C-PCM": 6.5}}], "net_reaction": {"about": "That bond's reaction with the neutral reagent, between separate molecules in the continuum with no explicit water, each at 1 mol/L but for water, which is pure. Against eight measured equilibria, ωB97M-V's net reactions are 28 kJ/mol (109%) too favourable for the four in which HF replaces a borate's OH, and 6 (47%) off on average for the rest.", "smiles": "O + O[B-](O)(O)O[SiH3] >> O[B-](O)(O)O + O[SiH3]", "free_energy_at_25_C_kJ_per_mol": {"ωB97M-V": 7.0, "PBE0-D3(BJ)": 5.8, "r²SCAN-D4": 7.7, "LC-ωPBE-D3(BJ)": 6.3, "CCSD(T)": 7.4, "ωB97M-V in C-PCM": 11.4}, "energy_without_thermal_terms_by_ωB97M-V_kJ_per_mol": 20.9}, "starts_in_the_search": 9524, "series": ["B⁻–OSiH₃, with OH or F on the centre, in which what changes is the number of F groups on the centre", "[B(OH)₃–OSiH₃]⁻ with each etchant"], "structures_ang": {"the separate cluster": ["O 1.866 -0.916 0.755", "B 0.520 -0.709 0.184", "O 0.493 -0.813 -1.287", "O -0.373 -1.738 0.744", "O 0.063 0.669 0.531", "Si -1.081 1.557 -0.217", "H 2.458 -0.204 0.475", "H 0.748 -1.704 -1.563", "H -0.319 -1.740 1.709", "H -2.317 0.776 -0.502", "H -0.611 2.137 -1.506", "H -1.446 2.687 0.677"], "the reactants' complex": ["O -0.572 1.213 -1.379", "B 0.641 0.377 -1.496", "O 1.665 1.009 -2.340", "O 0.160 -0.910 -2.025", "O 1.284 0.158 -0.160", "Si 2.385 1.118 0.581", "O -2.584 0.517 0.334", "O -1.233 0.111 2.783", "O -1.896 -2.054 -0.612", "O 0.125 -1.797 1.362", "H -0.333 2.138 -1.232", "H 1.295 1.240 -3.203", "H 0.893 -1.537 -2.095", "H 2.458 0.690 2.001", "H 3.743 0.994 -0.010", "H 1.989 2.551 0.535", "H -1.846 0.809 -0.259", "H -2.175 0.444 1.224", "H -0.727 -0.638 2.375", "H -1.775 -0.296 3.476", "H -1.176 -1.695 -1.189", "H -2.311 -1.236 -0.256", "H -0.611 -2.078 0.775", "H 0.599 -1.129 0.807"], "saddle 1": ["O -1.409 0.924 -0.597", "B -1.368 0.068 0.506", "O -1.302 0.643 1.780", "O -2.087 -1.139 0.392", "O 0.543 -0.632 0.328", "Si 1.152 -1.419 1.606", "O 1.832 1.610 -0.189", "O 0.366 2.886 1.738", "O 0.715 -1.734 -2.037", "O -1.431 -0.419 -3.040", "H -1.491 0.445 -1.451", "H -0.765 1.466 1.786", "H -2.079 -1.643 1.217", "H 2.252 -2.349 1.203", "H 0.129 -2.252 2.308", "H 1.732 -0.500 2.630", "H 1.344 0.741 -0.045", "H 1.575 1.900 -1.077", "H -0.080 3.656 1.356", "H 0.930 2.527 1.005", "H 1.556 -1.445 -2.421", "H 0.685 -1.320 -1.115", "H -2.156 -1.056 -3.119", "H -0.643 -0.957 -2.763"], "intermediate 1": ["O -0.255 1.910 0.038", "B 0.648 2.296 -0.912", "O 1.121 1.519 -1.933", "O 1.109 3.598 -0.801", "O -1.332 -0.443 -0.013", "Si -2.933 -0.645 -0.046", "O 0.351 -1.468 1.688", "O 0.358 -1.044 -1.937", "O 2.169 -2.321 -0.176", "O 1.042 1.135 2.491", "H -0.663 0.984 -0.042", "H 0.853 0.183 2.339", "H 1.763 3.816 -1.481", "H -3.404 -1.281 -1.315", "H -3.419 -1.517 1.068", "H -3.673 0.649 0.075", "H -0.368 -1.122 1.064", "H -0.084 -2.101 2.278", "H 0.823 0.567 -1.939", "H -0.352 -0.892 -1.245", "H 1.572 -2.061 0.570", "H 2.977 -1.803 -0.042", "H 1.061 -1.521 -1.442", "H 0.633 1.561 1.712"], "saddle 2": ["O -2.107 -0.136 1.414", "B -2.379 -0.367 0.051", "O -1.917 -1.525 -0.605", "O -3.693 0.043 -0.287", "O 1.166 0.440 -0.912", "Si 2.048 0.791 -2.219", "O 0.373 -0.903 2.495", "O 1.826 1.161 1.522", "O -1.348 0.943 -0.817", "O 0.752 -2.044 -0.042", "H 0.979 -1.143 -0.410", "H -0.991 -1.769 -0.376", "H -3.917 -0.209 -1.193", "H 3.232 1.646 -1.896", "H 1.262 1.531 -3.254", "H 2.585 -0.432 -2.892", "H 0.486 -1.067 3.443", "H 0.936 -0.114 2.276", "H 1.596 0.940 0.564", "H 1.424 2.026 1.688", "H -0.340 0.746 -0.851", "H -1.434 1.790 -0.352", "H 0.704 -1.881 0.922", "H -1.244 -0.469 1.733"], "the products' complex": ["O -0.891 1.364 0.958", "B -1.815 0.448 0.276", "O -1.242 0.107 -1.056", "O -3.122 1.115 0.153", "O 1.294 0.154 -1.564", "Si 1.953 1.647 -1.809", "O 2.167 -1.565 0.444", "O -0.208 -2.876 0.965", "O -1.912 -0.811 1.046", "O 1.418 0.533 2.198", "H -0.811 2.203 0.484", "H -1.772 -0.551 -1.527", "H -3.756 0.548 -0.309", "H 3.408 1.446 -2.008", "H 1.375 2.300 -3.013", "H 1.734 2.543 -0.645", "H 1.935 -0.996 -0.323", "H 1.351 -2.098 0.601", "H -0.513 -3.447 0.244", "H -0.853 -2.116 0.986", "H -2.381 -0.677 1.881", "H 0.300 0.107 -1.365", "H 1.746 -0.207 1.642", "H 0.595 0.829 1.741"]}, "run_times": ["search by a learned potential (OrbMol-v2) plus a model of solvation (24 atoms): 772 s on 32 vCPUs (AMD EPYC).", "convergence of saddles, with the descents to their ends, by B3LYP-D4 in C-PCM water, in PySCF, 2 runs (24 atoms): 339 to 401 s each on 8 vCPUs (AMD EPYC).", "relaxation of the lowest candidates by B3LYP-D4 in C-PCM water, in PySCF, 3 runs (24 atoms): 253 to 418 s each on 8 vCPUs (AMD EPYC, Intel Xeon).", "vibrations by B3LYP-D4 in C-PCM water, in PySCF, 5 runs (24 atoms): 330 to 674 s each on 16 vCPUs (AMD EPYC, Intel Xeon).", "search by a learned potential (OrbMol-v2) plus a model of solvation, 2 runs (12 atoms): 84 to 287 s each on 16 vCPUs (AMD EPYC, Intel Xeon).", "relaxation of the lowest candidates by B3LYP-D4 in C-PCM water, in PySCF, 5 runs (3 to 12 atoms): 17 to 133 s each on 4 vCPUs (AMD EPYC, Intel Xeon).", "vibrations by B3LYP-D4 in C-PCM water, in PySCF, 5 runs (3 to 12 atoms): 7 to 235 s each on 4 vCPUs (AMD EPYC, Intel Xeon).", "search by a learned potential (OrbMol-v2) plus a model of solvation, 3 runs (3 to 9 atoms): 10 to 204 s each on 4 vCPUs (AMD EPYC).", "def2-TZVPD single points in PySCF, in four functionals in SMD water, and in ωB97M-V also in C-PCM and a vacuum, 10 runs (3 to 24 atoms): 18 to 699 s each on 4 vCPUs (AMD EPYC)."]}